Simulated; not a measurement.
{"formula": "Pt5AlP", "space_group": "P4/mmm", "property": "electric field gradients and quadrupole couplings", "method": {"name": "r²SCAN", "program": "dft", "known_error": "In our tests on 74 crystals, 83 quadrupole couplings of various elements lay typically 10% from the measured ones, and within 25% four times in five, though small ones can be far off."}, "notes": ["The gradients are for atoms at rest. Vzz is the tensor's principal value of largest size. A coupling is the size of eQVzz/h, for the isotope's tabulated quadrupole moment Q (Stone, IAEA, INDC(NDS)-0833, 2021). A site's number counts its element's sites in the structure's order.", "Spin–orbit coupling is left out, which can move the gradients at and beside Pt. In our tests it moved some heavy elements' by next to nothing, and Bi's in Bi₂Se₃ by over half."], "caution": "Some of these results are doubtful; see the notes after them.", "structure": {"cell": {"a": 3.915, "c": 6.829}, "sites": [["Pt", "1a", 0, 0, 0], ["Pt", "4i", 0, 0.5, 0.2873], ["Al", "1c", 0.5, 0.5, 0], ["P", "1b", 0, 0, 0.5]], "relaxed_in": "r²SCAN", "starting_structure": "a calculated one from the Materials Project"}, "values": {"sites": {"Pt1": {"Vzz_1e21_V_per_m2": null}, "Pt2": {"Vzz_1e21_V_per_m2": null}, "Al": {"Vzz_1e21_V_per_m2": 0.08, "asymmetry": 0.0, "Vzz_axis": "along c", "isotope": "27Al", "quadrupole_coupling_size_MHz": 0.297, "highest_NQR_line_MHz": 0.089}, "P": {"Vzz_1e21_V_per_m2": 1.03, "asymmetry": 0.0}}}, "ground_state": {"method": "r²SCAN", "program": "dft", "energy_above_hull_meV_per_atom": 0, "magnetic_order": "none"}, "notes_on_the_results": {"notes": ["In 10²¹ V/m², Vzz comes out as −6.34 (asymmetry 0.00) at Pt1 and +7.53 (asymmetry 0.81) at Pt2. That isn't given as a value, since it's what is left of large parts that cancel, on which our codes have disagreed.", "By Löwdin's projections, Al's p orbital along the axis of Vzz holds 0.78 electrons, and the two across it 0.74 each on average. These counts move charge from anions to cations, so they compare only between sites with like neighbours, and to about 0.03 electron. So small an imbalance says little about the gradient.", "At P, a coarser mesh of k-points may change the gradient by up to a quarter, or by 0.04 × 10²¹ V/m² where it is small.", "Where the asymmetry is near 1, Vzz's sign and axis say little."]}, "run_times": {"this_property": ["r²SCAN single point with electric field gradients (7 atoms, 3,600 k-points): 6 s on 16 vCPUs (AMD EPYC).", "r²SCAN single point with electric field gradients (7 atoms, 1,728 k-points): 20 s on 4 vCPUs (AMD EPYC).", "r²SCAN single point (7 atoms, 810 k-points): 7 s on 4 vCPUs (AMD EPYC).", "Together these used 3.4 vCPU-minutes."]}}